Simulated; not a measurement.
{"formula": "C11H19ClNNbOSi", "space_group": "P-1", "property": "orbital make-up of the electronic states", "method": {"name": "r²SCAN+rVV10, with Löwdin's projections of the states", "program": "our DFT code", "known_error": "In our tests on 61 crystals, our DFT code and VASP agreed within 0.05 eV on a centre and 1 point on a share nine times in ten, but another choice of orbitals often changes a share by 10 to 60% of itself, and typically moves a centre by 0.1 eV, or by 0.3 for an early metal's d and 0.7 for a metal's p."}, "notes": ["Our DFT code projects the states on free atoms' orbitals, made orthogonal by Löwdin's method, and our own script averages over energy, so counts and shares are approximate.", "A shell's centre is the mean energy of the middle 80% of its filled states, over all its element's atoms, and its marks are the means around their 10% and 90% points. Its count includes its share of the bonds, so a formally empty shell has one too.", "Energies are from the valence-band top, and states are counted down to −12 eV. A shell may have gaps between its marks, so its centre is a mean and needn't be a level. Weight in a distant band can pull a mark far out, and the centre too.", "The shares of the highest filled and the lowest empty state are means over any states that are degenerate with them. Those within 0.3 eV can differ, since a flatter band nearby can outweigh that state.", "The rest of the states lies in shells that aren't named, such as most elements' outer s, or in no orbital, as between the atoms. Most metals' empty p shells aren't projected on, so their neighbours' counts and shares take in part of that weight.", "The remaining notes are on the crystal's structure and ground state.", "In a crystal of molecules, the gap in r²SCAN+rVV10 was typically 35 to 45% narrower than by G₀W₀ in our tests."], "caution": "Some of these results are doubtful; see the notes after them.", "structure": {"cell": {"a": 7.224, "b": 8.712, "c": 11.519, "alpha": 77.77, "beta": 80.74, "gamma": 82.35}, "sites": [["N", "2i", 0.1602, 0.2509, 0.2121], ["H", "2i", 0.0263, 0.9804, 0.6029], ["H", "2i", 0.06, 0.1349, 0.039], ["H", "2i", 0.0719, -0.0157, 0.168], ["H", "2i", 0.1039, 0.6091, 0.0248], ["H", "2i", 0.189, 0.2741, 0.8326], ["H", "2i", 0.2282, 0.9778, 0.6702], ["H", "2i", 0.2415, 0.9765, 0.0397], ["H", "2i", 0.2508, 0.9834, 0.5147], ["H", "2i", 0.285, 0.5982, 0.3682], ["H", "2i", 0.3133, 0.3401, 0.9878], ["H", "2i", 0.3221, 0.9611, 0.2959], ["H", "2i", 0.3711, 0.4407, 0.546], ["H", "2i", 0.3979, 0.5317, 0.1502], ["H", "2i", 0.4492, 0.2538, 0.6257], ["H", "2i", 0.4681, 0.2874, 0.4675], ["H", "2i", 0.5023, 0.3043, 0.0743], ["H", "2i", 0.4823, 0.174, 0.9798], ["H", "2i", 0.4881, 0.1028, 0.266], ["H", "2i", 0.5069, 0.9597, 0.1744], ["Nb", "2i", 0.0291, 0.4022, 0.2794], ["Si", "2i", 0.1411, 0.2465, 0.5648], ["C", "2i", 0.0076, 0.6866, 0.3036], ["C", "2i", 0.0491, 0.3127, 0.809], ["C", "2i", 0.1042, 0.6243, 0.1156], ["C", "2i", 0.1558, 0.0556, 0.0941], ["C", "2i", 0.1623, 0.0275, 0.5895], ["C", "2i", 0.1996, 0.62, 0.2963], ["C", "2i", 0.2595, 0.5834, 0.1812], ["C", "2i", 0.2815, 0.1489, 0.1427], ["C", "2i", 0.3791, 0.3141, 0.5486], ["C", "2i", 0.402, 0.2482, 0.0398], ["C", "2i", 0.4079, 0.0359, 0.2251], ["O", "2i", 0.0338, 0.3292, 0.4481], ["Cl", "2i", 0.2816, 0.6175, 0.7587]], "relaxed_in": "r²SCAN+rVV10", "starting_structure": "a measured one from the Crystallography Open Database"}, "values": {"filled_shells": {"N 2p": {"electrons_per_atom": 3.7, "centre_eV": -2.15, "lower_mark_eV": -6.2, "upper_mark_eV": -0.1}, "H 1s": {"electrons_per_atom": 0.7, "centre_eV": -4.75, "lower_mark_eV": -9.1, "upper_mark_eV": -2.9}, "Nb 4d": {"electrons_per_atom": 3.1, "centre_eV": -2.81, "lower_mark_eV": -6.2, "upper_mark_eV": -0.5}, "Si 3p": {"electrons_per_atom": 1.5, "centre_eV": -4.06, "lower_mark_eV": -10.1, "upper_mark_eV": -1.6}, "C 2p": {"electrons_per_atom": 3.1, "centre_eV": -4.11, "lower_mark_eV": -7.3, "upper_mark_eV": -1.3}, "O 2p": {"electrons_per_atom": 5.0, "centre_eV": -3.61, "lower_mark_eV": -6.5, "upper_mark_eV": -1.1}, "Cl 3p": {"electrons_per_atom": 5.5, "centre_eV": -2.43, "lower_mark_eV": -3.4, "upper_mark_eV": -1.0}}, "shares_within_0.3_eV_of_the_valence_band_top_percent": {"C 2p": 44, "N 2p": 32, "Nb 4d": 9, "O 2p": 7, "Cl 3p": 4, "H 1s": 2, "the rest": 3}, "shares_within_0.3_eV_of_the_conduction_band_bottom_percent": {"Nb 4d": 65, "C 2p": 12, "O 2p": 9, "Cl 3p": 6, "Si 3p": 1, "H 1s": 1, "N 2p": 1, "the rest": 5}, "shares_of_the_highest_filled_state_percent": {"C 2p": 47, "N 2p": 30, "Nb 4d": 8, "O 2p": 7, "Cl 3p": 2, "H 1s": 2, "the rest": 4}, "shares_of_the_lowest_empty_state_percent": {"Nb 4d": 65, "C 2p": 12, "O 2p": 9, "Cl 3p": 7, "Si 3p": 2, "H 1s": 1, "N 2p": 1, "the rest": 5}}, "ground_state": {"method": "r²SCAN+rVV10", "program": "our DFT code", "energy_above_hull_meV_per_atom": 133, "magnetic_order": "none"}, "notes_on_the_results": {"notes": ["What a shell has below the lowest energy that is counted, as in the 2s bands of N, O and F, is left out, so its count can be short. That limit may run through a band here, so the marks and centres of Si 3p may depend on it.", "The remaining notes are on the crystal's structure and ground state.", "Its volume ends 7% smaller than in the measured structure from which it began. The calculation leaves out thermal and zero-point expansion."]}, "run_times": {"this_property": ["Our DFT code, r²SCAN+rVV10 single point with density of states (70 atoms, 36 k-points, 280-point k-mesh for the density of states): 3.0 min on 16 vCPUs (AMD EPYC)."]}}